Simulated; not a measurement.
{"formula": "BaCa6Mg2", "space_group": "C2/m", "property": "magnetic ground state among collinear orders", "method": {"name": "r²SCAN", "program": "dft", "known_error": "On metals with no moment on V to Ni or in an f shell in our tests, it told rightly whether a magnet has a net moment or is an antiferromagnet in 4 of 7, gave moments to 7 of 18 that have no magnetic order, and made weak magnets' moments several times too large. Its competing phases and elements may have used any of our builds. Put on one zero, their energies agreed within 0.13 meV per atom in nine of ten, but about one magnetic run in fifty ended in another state."}, "notes": ["The moments are spins alone, and a site's is that within a sphere whose radius is about 0.4 of its atom's shortest bond."], "caution": "Some of these results are doubtful; see the notes after them.", "structure": {"cell": {"a": 14.297, "b": 4.039, "c": 13.317, "beta": 108.55}, "sites": [["Ba", "2a", 0, 0, 0], ["Ca", "4i", 0.0147, 0, 0.3316], ["Ca", "4i", 0.3024, 0, 0.1317], ["Ca", "4i", 0.3235, 0, 0.4272], ["Mg", "4i", 0.3371, 0, 0.7599]], "relaxed_in": "r²SCAN", "starting_structure": "a calculated one from the Alexandria database"}, "values": {"magnetic_order": "ferromagnetic", "kind_of_order_is_decided_in_this_method": false, "net_moment_μB_per_formula_unit": 0.21, "magnetisation_T": 0.007, "site_moments_μB": {"Ba": 0.09}, "spin_polarisation_at_fermi_level_percent": -3, "list_of_orders": [{"order": "parallel spins", "energy_meV_per_magnetic_atom": 0}, {"order": "no moments", "energy_meV_per_magnetic_atom": 29}]}, "ground_state": {"method": "r²SCAN", "program": "dft", "energy_above_hull_meV_per_atom": 34}, "notes_on_the_results": {"notes": ["By their coarse meshes of k-points, the list's energies can be several meV off.", "The polarisation is averaged over about 0.1 eV, and is negative since it favours the minority spin.", "The magnetic order is undecided, since no order with opposed spins was tried. The values are for parallel spins. DFT often gives a metal weak moments that the real one lacks, so this one's may not be real.", "This is the lowest state found from two collinear starts. The list's distances and energies, per Ba, are from rougher runs with fewer k-points, on the structure relaxed from parallel spins. With the two compared states relaxed and with the full k-points, the best other state lies 21 meV per Ba higher."]}}